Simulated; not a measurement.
{"formula": "LaP", "space_group": "Fm-3m", "property": "relaxed structure and ground state", "method": {"name": "B3LYP", "program": "dft", "in_general": "The crystal is relaxed with density functional theory in a plane-wave PAW code, using B3LYP, a hybrid functional that was fitted to molecules, with a fifth of exact exchange, with spin. DFT starts from a learned potential's guess (PET-MAD or PET-OMat) where that lies near the starting structure, and from the starting structure too where the guess goes far. A few collinear magnetic orders are tried wherever a moment survives, and the relaxation keeps the starting symmetry unless such an order lowers it. All this is at 0 K, for perfectly ordered crystals, without zero-point energy, spin–orbit coupling, a Hubbard U or long-range dispersion forces. Here r²SCAN relaxes each crystal first and searches its magnetic orders. B3LYP then relaxes it again on a coarser k-mesh, and its energy is corrected to the usual mesh by the change that r²SCAN shows between the two. In HSE06, where we tested it, that leaves an error of about 2 meV per atom in an insulator, and up to 20 in a metal. Where both functionals give a crystal no moments and a gap of over 0.15 eV, and r²SCAN shows that the coarser mesh displaces its structure, that is corrected in the same way."}, "values": {"volume_Å3_per_atom": 28.83, "density_g_per_cm3": 4.89, "formation_energy_eV_per_atom": -1.872, "band_gap_eV": 0.79, "least_direct_gap_eV": 1.14, "magnetic_order": "none"}, "structure": {"cell": {"a": 6.133}, "sites": [["La", "4a", 0, 0, 0], ["P", "4b", 0.5, 0.5, 0.5]], "relaxed_in": "B3LYP", "starting_structure": "a measured one from the Crystallography Open Database", "before_relaxation": {"space_group": "Fm-3m", "cell": {"a": 6.025}, "sites": [["La", "4a", 0, 0, 0], ["P", "4b", 0.5, 0.5, 0.5]]}}, "measured": ["Measured at an unlisted temperature: a = 6.025 Å (Meng and Ren, Journal of Solid State Chemistry 95, 346, 1991; COD 1538844). The relaxed volume is 5.5% larger."], "notes_on_the_results": {"notes": ["Relaxed LaP: space group Fm-3m, 2 atoms in the primitive cell, 28.83 Å³ per atom, 4.89 g/cm³", "Neighbours: La has 6 P at 3.07 Å [LaP₆ octahedron]. P has 6 La at 3.07 Å.", "Formation energy: −1.872 eV per atom, from double hcp La (space group P6_3/mmc) and black P (space group Cmce; measured enthalpies usually start from red P or else from white P, which lies higher).", "Magnetism: no moments.", "r²SCAN had relaxed the crystal to 27.98 Å³ per atom.", "Band gap (B3LYP): 0.79 eV, indirect, from Γ to X. The least direct gap is 1.14 eV, at X. On this structure r²SCAN's gap is 0.17 eV, and its least direct gap is 0.44 eV."]}, "run_times": {"this_calculation": ["r²SCAN single point, 7 runs (2 atoms): from 1 s (6×6×6 k-mesh, spin-polarised, light settings) to 3 s (6×6×6 k-mesh, spin-polarised) on 4 vCPUs, summing to 11 s.", "r²SCAN relaxation (2 atoms, 12×12×12 k-mesh, 5 steps): 18 s on 4 vCPUs (Intel Xeon).", "B3LYP relaxation (2 atoms, 5×5×5 k-mesh, 5 steps): 61 s on 16 vCPUs (Intel Xeon).", "r²SCAN single point with band energies, 2 runs (2 atoms, 7×7×7 k-mesh): 1 s (bands at 6 k-points) and 2 s (bands at 73 k-points) on 4 vCPUs (AMD EPYC).", "B3LYP single point (2 atoms, 6×6×6 k-mesh): 5 s on 16 vCPUs (Intel Xeon).", "Together these used 20 vCPU-minutes."]}}